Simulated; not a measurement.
{"formula": "C22H16Cd2N6O8", "space_group": "P-1", "property": "orbital make-up of the electronic states", "method": {"name": "r²SCAN+rVV10, with Löwdin's projections of the states", "program": "our DFT code", "known_error": "In our tests on 61 crystals, our DFT code and VASP agreed within 0.05 eV on a centre and 1 point on a share nine times in ten, but another choice of orbitals often changes a share by 10 to 60% of itself, and typically moves a centre by 0.1 eV, or by 0.3 for an early metal's d and 0.7 for a metal's p."}, "notes": ["Our DFT code projects the states on free atoms' orbitals, made orthogonal by Löwdin's method, and our own script averages over energy, so counts and shares are approximate.", "A shell's centre is the mean energy of the middle 80% of its filled states, over all its element's atoms, and its marks are the means around their 10% and 90% points. Its count includes its share of the bonds, so a formally empty shell has one too.", "In our tests against measurement (in arXiv:1505.05245 and arXiv:2007.11150), r²SCAN put the d states of Zn and Cd 1.6 to 3.2 eV too high.", "Energies are from the valence-band top, and states are counted down to −12 eV, or −17 for Cd 4d. A shell may have gaps between its marks, so its centre is a mean and needn't be a level. Weight in a distant band can pull a mark far out, and the centre too.", "The shares of the highest filled and the lowest empty state are means over any states that are degenerate with them. Those within 0.3 eV can differ, since a flatter band nearby can outweigh that state.", "The rest of the states lies in shells that aren't named, such as most elements' outer s, or in no orbital, as between the atoms. Most metals' empty p shells aren't projected on, so their neighbours' counts and shares take in part of that weight.", "The remaining notes are on the crystal's structure and ground state.", "The gap in r²SCAN+rVV10 is typically 20 to 30% too narrow, by our tests."], "caution": "Some of these results are doubtful; see the notes after them.", "structure": {"cell": {"a": 7.32, "b": 8.474, "c": 9.728, "alpha": 83.35, "beta": 68.65, "gamma": 84.14}, "sites": [["Cd", "2i", 0.2365, 0.0896, 0.0299], ["C", "2i", -0.0212, 0.6548, 0.5485], ["C", "2i", 0.1149, 0.6178, 0.3922], ["C", "2i", 0.0698, 0.3511, 0.8343], ["C", "2i", 0.0804, 0.4875, 0.7328], ["C", "2i", 0.1609, 0.9595, 0.7683], ["C", "2i", 0.3134, 0.0067, 0.495], ["C", "2i", 0.3277, 0.4319, 0.8856], ["C", "2i", 0.3282, 0.5693, 0.7938], ["C", "2i", 0.3379, 0.981, 0.6314], ["C", "2i", 0.4268, 0.0507, 0.2246], ["C", "2i", 0.4729, 0.026, 0.3637], ["O", "2i", -0.0048, 0.9869, 0.7552], ["O", "2i", 0.183, 0.9148, 0.8906], ["O", "2i", 0.3588, 0.1854, 0.1916], ["O", "2i", 0.4418, 0.93, 0.1536], ["N", "2i", -0.04, 0.5135, 0.6524], ["N", "2i", 0.1939, 0.3254, 0.9062], ["N", "2i", 0.2079, 0.5975, 0.7177], ["H", "2i", -0.0396, 0.2649, 0.8587], ["H", "2i", 0.1683, 0.3083, 0.4525], ["H", "2i", 0.1243, 0.724, 0.316], ["H", "2i", 0.0316, 0.7495, 0.5877], ["H", "2i", 0.1665, 0.0108, 0.4923], ["H", "2i", 0.2633, 0.5816, 0.3911], ["H", "2i", 0.4299, 0.405, 0.9435], ["H", "2i", 0.4301, 0.6591, 0.781]], "relaxed_in": "r²SCAN+rVV10", "starting_structure": "a measured one from the Crystallography Open Database"}, "values": {"filled_shells": {"Cd 4d": {"electrons_per_atom": 10.0, "centre_eV": -7.43, "lower_mark_eV": -8.4, "upper_mark_eV": -5.7}, "C 2p": {"electrons_per_atom": 2.4, "centre_eV": -5.93, "lower_mark_eV": -9.7, "upper_mark_eV": -2.1}, "O 2p": {"electrons_per_atom": 4.7, "centre_eV": -4.17, "lower_mark_eV": -8.1, "upper_mark_eV": -1.7}, "N 2p": {"electrons_per_atom": 3.3, "centre_eV": -4.81, "lower_mark_eV": -9.4, "upper_mark_eV": -1.0}, "H 1s": {"electrons_per_atom": 0.7, "centre_eV": -6.25, "lower_mark_eV": -10.0, "upper_mark_eV": -3.7}}, "shares_within_0.3_eV_of_the_valence_band_top_percent": {"N 2p": 51, "C 2p": 41, "H 1s": 4, "O 2p": 1, "the rest": 3}, "shares_within_0.3_eV_of_the_conduction_band_bottom_percent": {"C 2p": 58, "N 2p": 25, "O 2p": 11, "the rest": 5}, "shares_of_the_highest_filled_state_percent": {"N 2p": 49, "C 2p": 44, "H 1s": 4, "the rest": 3}, "shares_of_the_lowest_empty_state_percent": {"C 2p": 70, "O 2p": 20, "N 2p": 4, "the rest": 6}}, "ground_state": {"method": "r²SCAN+rVV10", "program": "our DFT code", "energy_above_hull_meV_per_atom": 211, "magnetic_order": "none"}, "notes_on_the_results": {"notes": ["What a shell has below the lowest energy that is counted, as in the 2s bands of N, O and F, is left out, so its count can be short. That limit may run through a band here, so the marks and centres of H 1s may depend on it.", "The remaining notes are on the crystal's structure and ground state.", "The crystal's relaxation moved far from the starting structure."]}, "run_times": {"this_property": ["Our DFT code, r²SCAN+rVV10 single point with density of states (54 atoms, 36 k-points, 336-point k-mesh for the density of states): 1.8 min on 16 vCPUs (AMD EPYC)."]}}